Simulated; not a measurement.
{"formula": "TmTc2", "space_group": "P6_3/mmc", "property": "Bader charges", "method": {"name": "r²SCAN, with Bader's analysis of the density", "program": "our DFT code", "known_error": "In our tests on ten compounds of lanthanides with 4f in the core, our DFT code's charge on the lanthanide was 0.03 to 0.08 e higher than VASP's, and no other element's differed by more."}, "notes": ["A Bader charge is not an oxidation state: in a salt it's usually smaller, and in an alloy it also counts how the atoms share the space.", "Our own script averages the atoms' charges, and gives any maximum of the density on a bond between two like atoms of a non-metal or metalloid to those atoms.", "Electrons between the atoms, as in an electride, count as an atom's unless the density has a maximum there.", "The remaining notes are on the crystal's structure and ground state.", "Tm is calculated as trivalent, with its 4f electrons held in the core, so their moment and levels are left out. Its PAW file is pslibrary's, regenerated with an added f projector that was set by agreement with VASP."], "values": {"mean_charges_e": {"Tm": 1.47, "Tc": -0.74}, "mean_basin_volumes_Å3": {"Tm": 14.6, "Tc": 19.4}}, "structure": {"cell": {"a": 5.306, "c": 8.769}, "sites": [["Tm", "4f", "1/3", "2/3", 0.0626], ["Tc", "2a", 0, 0, 0], ["Tc", "6h", 0.8284, 0.6568, 0.25]], "relaxed_in": "r²SCAN", "starting_structure": "a calculated one from the Materials Project"}, "ground_state": {"method": "r²SCAN", "program": "our DFT code", "energy_above_hull_meV_per_atom": 0, "magnetic_order_without_4f_moments": "none"}, "run_times": {"this_property": ["Our DFT code, r²SCAN single point with Bader charges (12 atoms, 600 k-points): 36 s on 4 vCPUs (AMD EPYC)."]}}